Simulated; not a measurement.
{"material": "amorphous As₂₄Se₃₉Te₃₇", "nominal_atomic_percent": {"As": 24.0, "Se": 39.0, "Te": 37.0}, "how_its_cells_were_made": "A learned potential (a NEP) cooled 6 melts of about 100 atoms (starting temperature 1200 K) at 0.7 K/ps, under 0.3 GPa, and another, PET-MAD, annealed them. VASP, in r²SCAN+rVV10 without spin, then relaxed each glass's atoms and volume at 0 K. The melts were cooled under a load, which was chosen to bring six trial glasses near their measured densities. So fast a quench leaves more disorder than a real glass has, and the composition may really crystallise or unmix.", "cell": "Number 5 of 6. One cell's values scatter about the glass's.", "atoms_in_the_cell": {"As": 24, "Se": 39, "Te": 37}, "structure": {"method": "A learned potential's quench, last relaxed in r²SCAN+rVV10 by our DFT code.", "cubic_cell_side_angstrom": 14.793, "positions_angstrom": {"As": [[8.26, 4.45, 0.05], [6.33, 11.25, 13.97], [0.45, 13.65, 1.95], [2.78, 8.15, 5.83], [2.82, 10.31, 1.48], [0.62, 13.71, 10.25], [4.72, 10.98, 3.8], [4.08, 2.92, 0.45], [0.73, 2.15, 9.56], [5.51, 1.92, 4.81], [1.49, 12.11, 13.57], [7.93, 12.29, 4.5], [7.19, 10.89, 10.59], [6.17, 10.56, 7.15], [10.33, 2.82, 2.31], [14.43, 1.09, 6.43], [3.85, 8.45, 13.45], [11.58, 0.11, 4.51], [0.19, 10.62, 8.97], [7.42, 2.64, 7.68], [5.45, 4.74, 9.39], [2.75, 5.89, 2.64], [11.04, 6.71, 2.52], [1.07, 2.28, 2.43]], "Se": [[0.3, 3.18, 7.35], [3.37, 2.24, 5.98], [1.5, 9.74, 14.26], [5.68, 4.24, 6.97], [10.39, 1.42, 0.3], [4.97, 4.56, 12.33], [9.58, 11.1, 10.03], [8.34, 10.5, 6.03], [9.51, 1.14, 3.8], [11.17, 5.65, 10.95], [4.7, 8.87, 0.9], [1.64, 0.26, 12.02], [12.58, 2.18, 5.36], [14.47, 3.85, 10.86], [7.95, 9.39, 13.52], [3.92, 3.75, 2.73], [7.35, 8.36, 9.18], [6.34, 12.3, 8.84], [2.07, 13.72, 8.35], [14.25, 12.67, 14.79], [1.02, 8.81, 4.29], [6.41, 2.19, 9.85], [6.84, 11.21, 2.65], [13.74, 0.51, 9.66], [10.32, 7.04, 0.18], [7.03, 12.84, 12.27], [6.8, 0.67, 6.43], [7.32, 2.68, 13.54], [6.43, 6.01, 0.56], [8.04, 3.63, 2.34], [2.71, 5.82, 5.46], [10.74, 13.83, 6.52], [8.99, 7.21, 3.78], [5.06, 12.3, 5.83], [4.7, 10.43, 12.38], [13.92, 0.89, 1.95], [2.34, 5.78, 0.06], [3.13, 4.35, 9.17], [2.17, 1.43, 0.5]], "Te": [[1.32, 11.24, 5.2], [14.63, 7.19, 11.91], [10.36, 5.93, 7.21], [2.49, 4.73, 11.68], [5.96, 1.1, 0.88], [12.52, 4.49, 9.12], [13.61, 4.65, 1.33], [12.61, 9.04, 12.34], [0.02, 6.83, 0.11], [1.79, 0.68, 4.65], [9.31, 4.05, 11.81], [14.01, 12.5, 4.05], [14.13, 11.21, 11.48], [12.53, 6.61, 5.65], [12.01, 9.07, 8.69], [9.85, 12.42, 0.75], [9.03, 4.95, 4.92], [12.17, 9.33, 5.83], [2.82, 10.86, 9.2], [3.08, 8.17, 10.15], [4.11, 14.32, 11.72], [5.14, 7.47, 8.4], [0.36, 5.4, 3.65], [5.09, 8.51, 4.53], [9.54, 9.41, 0.91], [9.34, 0.19, 10.34], [10.35, 11.98, 3.39], [11.42, 2.95, 13.35], [4.81, 14.74, 3.2], [10.61, 1.11, 8.11], [12.22, 9.05, 2.5], [14.61, 8.05, 8.93], [3.5, 12.69, 0.57], [6.22, 6.82, 12.95], [10.42, 11.5, 12.38], [4.33, 0.54, 9.17], [11.26, 14.19, 12.12]]}}, "density": {"method": "The volume that VASP's r²SCAN+rVV10 gave after the learned potential's quench.", "known_error": "It was about 4% under the measured density in 32 chalcogenide glasses and films.", "g_per_cm3": 4.92}, "thermal_conductivity": {"method": "Calculated by the harmonic theory of Allen and Feldman, in r²SCAN+rVV10 without spin, by our plane-wave PAW DFT code. That relaxed the cell's atoms again at its volume, to 0.003 eV/Å, and found its force constants by perturbation theory, at 300 eV and Γ. They were interpolated to 4×4×4 wavevectors. The long-ranged forces of the Born charges are left out in this cell, where the filled and empty levels at that k-point, which may be a defect's, lie within 0.5 eV, and the levels there are smeared by 0.05 eV. A mode's diffusivity sums its couplings to the others by the heat flux, and we gave that sum's delta function a Gaussian's standard deviation of 0.32 meV, which is four spacings of the lower half of the modes. The modes have Bose–Einstein statistics, and the structure is frozen at every temperature. Anharmonicity, the long free paths of sound waves, any electrons' heat and a film's interfaces are left out.", "known_error": "It usually reads low, and it failed its check on changes. For about 35 chalcogenide glasses and films at room temperature, it gave a median of about 0.75 of the measured value, and 0.6 to 1.15 for eight in ten. Most bulk selenides read about 0.7, as did Ge₂Sb₂Te₅, the best-measured film, while one laboratory's films and two Te-rich glasses mostly read high. It followed the changes among bulk Ge–Ga–Se glasses, but among like tellurides it did worse than assuming none. Other temperatures are unchecked, and many such glasses soften or crystallise below 600 K.", "cautions": ["Some of these results are doubtful; see the notes after them."], "at_300_k_w_per_m_k": 0.137, "along_x_y_and_z_at_300_k_w_per_m_k": [0.127, 0.121, 0.162], "by_temperature_w_per_m_k": {"100 K": 0.128, "150 K": 0.133, "200 K": 0.135, "250 K": 0.136, "300 K": 0.137, "400 K": 0.137, "500 K": 0.137, "600 K": 0.138}, "notes_on_the_results": {"cautions": ["In this cell, some interpolated modes away from Γ are imaginary, and are left out."]}}, "run_times": ["r²SCAN+rVV10 relaxation, perturbation theory and Allen–Feldman sums in our DFT code (100 atoms): 3,544 s on 16 vCPUs (AMD EPYC)."]}